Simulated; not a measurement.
{"formula": "SrCl2", "space_group": "Fm-3m", "property": "relaxed structure and ground state", "method": {"name": "BLYP", "program": "dft", "in_general": "The crystal is relaxed with density functional theory in a plane-wave PAW code, using BLYP, a GGA functional, with spin. DFT starts from a learned potential's guess (PET-MAD or PET-OMat) where that lies near the starting structure, and from the starting structure too where the guess goes far. A few collinear magnetic orders are tried wherever a moment survives, and the relaxation keeps the starting symmetry unless such an order lowers it. All this is at 0 K, for perfectly ordered crystals, without zero-point energy, spin–orbit coupling, a Hubbard U or long-range dispersion forces."}, "structure": {"cell": {"a": 7.148}, "sites": [["Sr", "4a", 0, 0, 0], ["Cl", "8c", 0.25, 0.25, 0.25]], "relaxed_in": "BLYP", "starting_structure": "a measured one from the Crystallography Open Database", "before_relaxation": {"space_group": "Fm-3m", "cell": {"a": 6.971}, "sites": [["Sr", "4a", 0, 0, 0], ["Cl", "8c", 0.25, 0.25, 0.25]]}}, "values": {"volume_Å3_per_atom": 30.44, "density_g_per_cm3": 2.88, "formation_energy_eV_per_atom": -2.618, "band_gap_eV": 5.08, "least_direct_gap_eV": 5.38, "magnetic_order": "none"}, "measured": ["Measured at an unlisted temperature: a = 6.971 Å (Brauer and Müller, Zeitschrift für anorganische und allgemeine Chemie 295, 218, 1958; COD 1541509). The relaxed volume is 7.8% larger."], "notes_on_the_results": {"notes": ["Relaxed SrCl₂: space group Fm-3m, 3 atoms in the primitive cell, 30.44 Å³ per atom, 2.88 g/cm³", "Neighbours: Sr has 8 Cl at 3.10 Å [SrCl₈ cube]. Cl has 4 Sr at 3.10 Å.", "Formation energy: −2.618 eV per atom, from fcc Sr (space group Fm-3m) and Cl₂ molecules.", "Magnetism: no moments survive from a start with parallel spins.", "Band gap (BLYP): 5.08 eV, indirect, from X to Γ. The least direct gap is 5.38 eV, at Γ."]}, "run_times": {"this_calculation": ["BLYP single point, 2 runs (3 atoms): 1 s (432 k-points) and 2 s (5×5×5 k-mesh, spin-polarised) on 4 vCPUs (Intel Xeon).", "BLYP relaxation (3 atoms, 5×5×5 k-mesh, 4 steps): 4 s on 4 vCPUs (Intel Xeon).", "BLYP single point with band energies, 2 runs (3 atoms, 5×5×5 k-mesh): 1 s (bands at 29 k-points) and 1 s (bands at 5 k-points) on 4 vCPUs (Intel Xeon).", "Together these used 36 vCPU-seconds."]}}